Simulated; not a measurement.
{"formula": "CrAsS4", "space_group": "C2/m", "property": "magnetic ground state among collinear orders", "method": {"name": "r²SCAN+rVV10", "program": "dft", "known_error": "On insulators without a U in our tests, it told rightly whether a magnet has a net moment or is an antiferromagnet in 124 of 135, missed measured ordered moments by 0.4 μB on average, and gave an order to 9 of 22 that really have none. Its competing phases and elements may have used any of our builds. Put on one zero, their energies agreed within 0.13 meV per atom in nine of ten, but about one magnetic run in fifty ended in another state."}, "notes": ["The moments are spins alone, and a site's is that within a sphere whose radius is about 0.4 of its atom's shortest bond.", "A label such as S1 counts that element's sites, in the structure's order."], "caution": "Some of these results are doubtful; see the notes after them.", "values": {"magnetic_order": "antiferromagnetic", "kind_of_order_is_decided_in_this_method": true, "net_moment_μB_per_formula_unit": 0.0, "site_moments_μB": {"Cr": [2.46, -2.46], "S1": [0.12, -0.12]}, "list_of_orders": [{"order": "the ground state's order (spins opposed in all of the Cr–Cr pairs at 3.39 Å, all at 5.97 Å and half at 6.57 Å)", "energy_meV_per_magnetic_atom": -7.9}, {"order": "spins opposed in none of the Cr–Cr pairs at 3.39 Å, half at 5.97 Å and none at 6.57 Å", "energy_meV_per_magnetic_atom": -6.7}, {"order": "spins opposed in none of the Cr–Cr pairs at 3.39 Å, all at 5.97 Å and none at 6.57 Å", "energy_meV_per_magnetic_atom": -0.3}, {"order": "parallel spins", "energy_meV_per_magnetic_atom": 0}]}, "structure": {"cell": {"a": 13.147, "b": 3.391, "c": 5.934, "beta": 118.87}, "sites": [["Cr", "2a", 0, 0, 0], ["As", "2d", 0, 0.5, 0.5], ["S", "4i", 0.1191, 0, 0.4508], ["S", "4i", 0.3852, 0, 0.052]], "relaxed_in": "r²SCAN+rVV10", "starting_structure": "a calculated one from the Alexandria database"}, "ground_state": {"method": "r²SCAN+rVV10", "program": "dft", "energy_above_hull_meV_per_atom": 67}, "notes_on_the_results": {"notes": ["By their coarse meshes of k-points, the list's energies can be several meV off.", "Spins are opposed in all of the Cr–Cr pairs at 3.39 Å. The spins form alternating (1 1 −1) layers, 2.9 Å apart.", "This is the lowest state found from 15 collinear starts. The list's distances and energies, per Cr, are from rougher runs with fewer k-points, on the structure relaxed from parallel spins. With the two compared states relaxed and with the full k-points, this state lies 27 meV per Cr below parallel spins. The list leaves out further states, from +2.2 up.", "This order ends lower than in the list, after a relaxation that strains the crystal by up to 2.4%.", "Calculated moments can open a gap as narrow as this crystal's in one that is really a metal, as r²SCAN's do in TaSe₂, though a real gap may also be wider."]}}